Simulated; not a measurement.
{"formula": "FeAsS", "space_group": "P2_1/c", "property": "band gap", "method": {"name": "HSE06, without phonons or spin–orbit coupling, but for the values that name the coupling", "program": "dft", "known_error": "In our tests on eight compounds of Cr, Fe, Co or Ni without moments, HSE06's gap was always wider than the measured one, by 0.5 to 2.3 eV, about as much as it lay above plain r²SCAN's."}, "notes": ["If this gap lies between the filled and the empty d levels of Fe, HSE06 may overstate it, since in pyrite it sets such levels over 1 eV farther apart than GW does (Zhang and Jiang, 2021, Front. Chem. 9, 747972).", "Coordinates of k are in the reciprocal axes of the conventional cell."], "values": {"band_gap_eV": 1.28, "gap_type": "indirect", "valence_top_at": "zone-boundary point k = (0.5, 0.5, −0.5)", "conduction_bottom_at": "Γ", "least_direct_gap_eV": 1.65, "least_direct_gap_at": "Γ", "band_gap_with_spin_orbit_eV": 1.26}, "measured": ["Measured: band gap 0.78 eV."], "structure": {"cell": {"a": 5.697, "b": 5.643, "c": 5.715, "beta": 111.72}, "sites": [["Fe", "4e", 0.2126, 0.0087, 0.2038], ["As", "4e", 0.3527, 0.6304, 0.1288], ["S", "4e", 0.1524, 0.1304, 0.8225]], "relaxed_in": "r²SCAN", "starting_structure": "a measured one from the Crystallography Open Database"}, "ground_state": {"method": "r²SCAN", "program": "dft", "energy_above_hull_meV_per_atom": 5, "band_gap_eV": 0.83, "magnetic_order": "none"}, "notes_on_the_results": {"notes": ["The gap with spin–orbit coupling is HSE06's, less the 0.02 eV that the coupling takes from the gap in r²SCAN on this structure."]}, "run_times": {"this_property": ["HSE06 single point with band energies (12 atoms, 96 k-points, bands at 7 k-points): 1.8 min on 16 vCPUs (AMD EPYC).", "HSE06 single point (12 atoms, 96 k-points): 59 s on 16 vCPUs (AMD EPYC).", "r²SCAN+SOC single point with band energies (12 atoms, 96 k-points, with a search for the band edges): 3.8 min on 16 vCPUs (AMD EPYC).", "Together these used 1.8 vCPU-hours.", "Of these, the runs added for a study of the band edges with spin–orbit coupling used 61 vCPU-minutes."]}}